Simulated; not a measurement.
{"formula": "C9H13NO6", "space_group": "P2_1", "property": "electric field gradients and quadrupole couplings", "method": {"name": "r²SCAN+rVV10", "program": "dft", "known_error": "In our tests on 74 crystals, 83 quadrupole couplings of various elements lay typically 10% from the measured ones, and within 25% four times in five, though small ones can be far off."}, "notes": ["The gradients are for atoms at rest. Vzz is the tensor's principal value of largest size. A coupling is the size of eQVzz/h, for the isotope's tabulated quadrupole moment Q (Stone, IAEA, INDC(NDS)-0833, 2021). A site's number counts its element's sites in the structure's order.", "Our tests had no ²H, and no ¹⁴N in a molecule. Where water or a CH₃, NH₃ or NH₄ group turns, a measured coupling is an average, and can be far smaller.", "The remaining notes are on the crystal's structure and ground state.", "In a crystal of molecules, the gap in r²SCAN+rVV10 was typically 35 to 45% narrower than by G₀W₀ in our tests."], "caution": "Some of these results are doubtful; see the notes after them.", "values": {"sites": {"C1": {"Vzz_1e21_V_per_m2": 4.64, "asymmetry": 0.51}, "C2": {"Vzz_1e21_V_per_m2": 2.95, "asymmetry": 0.36}, "C3": {"Vzz_1e21_V_per_m2": 3.67, "asymmetry": 0.86}, "C4": {"Vzz_1e21_V_per_m2": -2.69, "asymmetry": 0.89}, "C5": {"Vzz_1e21_V_per_m2": 3.48, "asymmetry": 0.79}, "C6": {"Vzz_1e21_V_per_m2": 4.69, "asymmetry": 0.05}, "C7": {"Vzz_1e21_V_per_m2": 1.16, "asymmetry": 0.37}, "C8": {"Vzz_1e21_V_per_m2": -3.73, "asymmetry": 0.95}, "C9": {"Vzz_1e21_V_per_m2": 1.15, "asymmetry": 0.24}, "H1": {"Vzz_1e21_V_per_m2": 2.54, "asymmetry": 0.07, "isotope": "2H", "quadrupole_coupling_size_MHz": 0.175, "highest_NQR_line_MHz": 0.135}, "H2": {"Vzz_1e21_V_per_m2": 2.66, "asymmetry": 0.07, "isotope": "2H", "quadrupole_coupling_size_MHz": 0.184, "highest_NQR_line_MHz": 0.141}, "H3": {"Vzz_1e21_V_per_m2": 2.84, "asymmetry": 0.14, "isotope": "2H", "quadrupole_coupling_size_MHz": 0.196, "highest_NQR_line_MHz": 0.154}, "H4": {"Vzz_1e21_V_per_m2": 2.73, "asymmetry": 0.08, "isotope": "2H", "quadrupole_coupling_size_MHz": 0.189, "highest_NQR_line_MHz": 0.145}, "H5": {"Vzz_1e21_V_per_m2": 2.75, "asymmetry": 0.08, "isotope": "2H", "quadrupole_coupling_size_MHz": 0.19, "highest_NQR_line_MHz": 0.146}, "H6": {"Vzz_1e21_V_per_m2": 2.74, "asymmetry": 0.02, "isotope": "2H", "quadrupole_coupling_size_MHz": 0.189, "highest_NQR_line_MHz": 0.143}, "H7": {"Vzz_1e21_V_per_m2": 2.67, "asymmetry": 0.09, "isotope": "2H", "quadrupole_coupling_size_MHz": 0.185, "highest_NQR_line_MHz": 0.142}, "H8": {"Vzz_1e21_V_per_m2": 2.76, "asymmetry": 0.08, "isotope": "2H", "quadrupole_coupling_size_MHz": 0.191, "highest_NQR_line_MHz": 0.147}, "H9": {"Vzz_1e21_V_per_m2": 2.77, "asymmetry": 0.06, "isotope": "2H", "quadrupole_coupling_size_MHz": 0.192, "highest_NQR_line_MHz": 0.146}, "H10": {"Vzz_1e21_V_per_m2": 2.78, "asymmetry": 0.04, "isotope": "2H", "quadrupole_coupling_size_MHz": 0.192, "highest_NQR_line_MHz": 0.146}, "H11": {"Vzz_1e21_V_per_m2": 2.74, "asymmetry": 0.04, "isotope": "2H", "quadrupole_coupling_size_MHz": 0.189, "highest_NQR_line_MHz": 0.144}, "H12": {"Vzz_1e21_V_per_m2": 2.79, "asymmetry": 0.03, "isotope": "2H", "quadrupole_coupling_size_MHz": 0.193, "highest_NQR_line_MHz": 0.146}, "H13": {"Vzz_1e21_V_per_m2": 2.74, "asymmetry": 0.04, "isotope": "2H", "quadrupole_coupling_size_MHz": 0.19, "highest_NQR_line_MHz": 0.144}, "O1": {"Vzz_1e21_V_per_m2": -13.1, "asymmetry": 0.32, "isotope": "17O", "quadrupole_coupling_size_MHz": 8.1, "highest_NQR_line_MHz": 2.38}, "O2": {"Vzz_1e21_V_per_m2": -18.6, "asymmetry": 0.83, "isotope": "17O", "quadrupole_coupling_size_MHz": 11.5, "highest_NQR_line_MHz": 3.13}, "O3": {"Vzz_1e21_V_per_m2": 12.8, "asymmetry": 0.34, "isotope": "17O", "quadrupole_coupling_size_MHz": 7.9, "highest_NQR_line_MHz": 2.32}, "O4": {"Vzz_1e21_V_per_m2": -14.8, "asymmetry": 0.02, "isotope": "17O", "quadrupole_coupling_size_MHz": 9.18, "highest_NQR_line_MHz": 2.75}, "O5": {"Vzz_1e21_V_per_m2": 14.7, "asymmetry": 0.65, "isotope": "17O", "quadrupole_coupling_size_MHz": 9.08, "highest_NQR_line_MHz": 2.55}, "O6": {"Vzz_1e21_V_per_m2": 18.3, "asymmetry": 0.95, "isotope": "17O", "quadrupole_coupling_size_MHz": 11.3, "highest_NQR_line_MHz": 3.02}, "N": {"Vzz_1e21_V_per_m2": -9.72, "asymmetry": 0.07, "Vzz_axis": "at 72° to its shortest bond (to C)", "isotope": "14N", "quadrupole_coupling_size_MHz": 4.8, "highest_NQR_line_MHz": 3.69}}}, "structure": {"cell": {"a": 6.656, "b": 11.139, "c": 6.777, "beta": 95.75}, "sites": [["C", "2a", 0.0127, 0, 0.1349], ["C", "2a", 0.0182, 0.6147, 0.741], ["C", "2a", 0.0281, 0.7229, 0.8759], ["C", "2a", 0.1741, 0.5639, 0.4469], ["C", "2a", 0.3014, 0.4863, 0.7498], ["C", "2a", 0.2954, 0.9134, 0.5695], ["C", "2a", 0.3893, 0.2858, 0.5902], ["C", "2a", 0.3976, 0.421, 0.5811], ["C", "2a", 0.444, 0.5174, 0.9296], ["H", "2a", 0.0157, 0.5179, 0.0239], ["H", "2a", 0.1068, 0.127, 0.374], ["H", "2a", 0.1495, 0.307, 0.9674], ["H", "2a", 0.1609, 0.9606, 0.1686], ["H", "2a", 0.1955, 0.9823, 0.6181], ["H", "2a", 0.237, 0.2559, 0.6101], ["H", "2a", 0.2077, 0.838, 0.5029], ["H", "2a", 0.3922, 0.8822, 0.6981], ["H", "2a", 0.3598, 0.5544, 0.0456], ["H", "2a", 0.4362, 0.2465, 0.4548], ["H", "2a", 0.4923, 0.2551, 0.716], ["H", "2a", 0.4461, 0.0838, 0.1079], ["H", "2a", 0.5231, 0.4366, 0.9854], ["O", "2a", 0.0728, 0.6219, 0.3234], ["O", "2a", 0.133, 0.4162, 0.8032], ["O", "2a", 0.1554, 0.2425, 0.0696], ["O", "2a", 0.1785, 0.7794, 0.931], ["O", "2a", 0.2734, 0.4632, 0.4037], ["O", "2a", 0.4108, 0.9684, 0.4255], ["N", "2a", 0.2024, 0.5887, 0.6488]], "relaxed_in": "r²SCAN+rVV10", "starting_structure": "a measured one from the Crystallography Open Database"}, "ground_state": {"method": "r²SCAN+rVV10", "program": "dft", "energy_above_hull_meV_per_atom": 215, "magnetic_order": "none"}, "notes_on_the_results": {"notes": ["Among the atoms of N, Vzz lies along 2 different directions.", "By Löwdin's projections, N's p orbital along the axis of Vzz holds 1.63 electrons, and the two across it 1.16 each on average. These counts move charge from anions to cations, so they compare only between sites with like neighbours, and to about 0.03 electron. In our tests such counts followed large changes of a gradient, but not always those of about 10%.", "Where the asymmetry is near 1, Vzz's sign and axis say little.", "The remaining notes are on the crystal's structure and ground state.", "Its volume ends 7% smaller than in the measured structure from which it began. The calculation leaves out thermal and zero-point expansion."]}, "run_times": {"this_property": ["r²SCAN+rVV10 single point with electric field gradients (58 atoms, 90 k-points): 31 s on 16 vCPUs (AMD EPYC).", "r²SCAN+rVV10 single point (58 atoms, 90 k-points): 44 s on 16 vCPUs (AMD EPYC).", "Together these used 20 vCPU-minutes."]}}